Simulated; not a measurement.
{"formula": "Hg3TiO2F6", "space_group": "R-3m", "property": "effective masses", "method": {"name": "r²SCAN+rVV10 without spin–orbit coupling or phonons, as the bare bands' conductivity masses, averaged over each edge's carriers at 300 K", "program": "The DFT code and BoltzTraP2 26.3.1"}, "notes": ["A carrier's mass is the harmonic mean over directions.", "The distance to the next band is the least at one k-point, among the states within 0.1 eV of the edge.", "Coordinates of k are in the reciprocal axes of the conventional cell.", "The remaining notes are on the crystal's structure and ground state.", "The gap of a halide in r²SCAN+rVV10 is typically 25 to 35% too narrow, by our tests."], "caution": "Some of these results are doubtful; see the notes after them.", "structure": {"cell": {"a": 7.218, "c": 11.316}, "sites": [["Hg", "9d", 0.5, 0, 0.5], ["Ti", "3b", 0, 0, 0.5], ["O", "6c", 0, 0, 0.1657], ["F", "18h", 0.1214, 0.8786, 0.5962]], "relaxed_in": "r²SCAN+rVV10", "starting_structure": "a calculated one, made by putting other elements into a structure from the Materials Project or the Crystallography Open Database and relaxing it with the learned potential PET-OMat"}, "values": {"electron_mass_mₑ": 0.38, "electron_masses_by_direction_mₑ": {"in the ab plane": 0.3, "along c": 0.8}, "electron_density_of_states_mass_mₑ": 0.41, "effective_density_of_conduction_states_at_300_K_per_cm3": 6.6e+18, "conduction_bottom_at": "Γ", "distance_to_the_next_conduction_band_eV": 1.44, "hole_mass_mₑ": 2.0, "hole_masses_by_direction_mₑ": {"in the ab plane": 1.4, "along c": 12}, "hole_density_of_states_mass_mₑ": 2.8, "effective_density_of_valence_states_at_300_K_per_cm3": 1.1e+20, "valence_top_at": "zone-boundary point k = (0, 0, 1.5)", "distance_to_the_next_valence_band_eV": 1.05}, "ground_state": {"method": "r²SCAN+rVV10", "program": "dft", "energy_above_hull_meV_per_atom": 0, "magnetic_order": "none"}, "notes_on_the_results": {"notes": ["The gap of these bands, 1.23 eV, is well under HSE06's with spin–orbit coupling, 2.55, so their edges may be other states than the real ones, or have other shapes."], "on_the_method": {"known_error": "These bands' gap is far from HSE06's, which our tests don't cover, and a light band's mass can then be off by a factor of two or more."}}, "run_times": {"this_property": ["r²SCAN+rVV10 single point with band energies, 2 runs (12 atoms, 50 k-points): 12 s (bands at 50 k-points) and 20 s (bands at 56 k-points) on 4 vCPUs (Intel Xeon).", "r²SCAN+rVV10 single point with band energies, 4 runs (12 atoms, 50 k-points): from 13 s (bands at 167 k-points) to 23 s (bands at 320 k-points) on 16 vCPUs (Intel Xeon), summing to 64 s.", "BoltzTraP2, band interpolation and Boltzmann transport (12 atoms, 2 bands, 385 irreducible k-points): 14 s on 4 vCPUs (Intel Xeon).", "Together these used 20 vCPU-minutes."]}}